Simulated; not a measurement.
{"title": "CF₄ breaking the Si–N back bond of (*N)₂SiF₂, on β-Si₃N₄(0001) with 6.0 F and 6.0 NH per nm² (after 1 HF)", "sort": "cleavage of a back bond", "process": "chemical etching, by neutral molecules or atoms in a vacuum, with no ions, light or solvent", "equation": "(*N)₂SiF₂ + CF₄(g) → (*N)SiF₃ + *N(CF₃)", "notation": "A star marks an atom that is bound to the rest of the solid, a dot a dangling bond, and (g) one molecule or atom in the gas.", "surface": "β-Si₃N₄(0001) with 6.0 F and 6.0 NH per nm². The surface had already been through (*N)₂(*NH)SiF + HF(g) → (*N)₂SiF₂···*NH₂. Each earlier step gave the lowest such product that a search found, whatever its barrier. The reacting atom also has a dative bond to *NH₂, which the step's equation leaves out.", "molecules": ["CF₄, carbon tetrafluoride"], "series": [{"series": "A molecule breaks one of a surface atom's bonds (the proton's relay: none; the surface: β-Si₃N₄(0001) with 6.0 F and 6.0 NH per nm²; the site: 1; the bond: to *N (a back bond); the atom's end groups: F₂; the atom's bonds to the solid: 2; the earlier steps: 1 × HF)", "what_changes": "the etchant", "here": "CF₄"}, {"series": "A molecule breaks one of a surface atom's bonds (the etchant: CF₄; the proton's relay: none; the atom's end groups: F₂; the atom's bonds to the solid: 2; the earlier steps: 1 × HF; the kind of bond: one to the solid)", "what_changes": "the surface and its site", "here": "β-Si₃N₄(0001) with 6.0 F and 6.0 NH per nm²; site 1; (*N)₂SiF₂; bond to *N (a back bond)"}, {"series": "A molecule breaks one of a surface atom's bonds (the etchant: CF₄; the proton's relay: none; the surface: β-Si₃N₄(0001) with 6.0 F and 6.0 NH per nm²; the site: 1; the atom's end groups at first: F; the kind of bond: one to the solid; the earlier steps' gas: HF)", "what_changes": "the number of earlier steps on that atom", "here": "1, (*N)₂SiF₂, bond to *N (a back bond)"}], "method": {"slab": "The slab was cut from the bulk crystal, with five atomic planes. Its lowest layers are held at the bulk's places, and their cut bonds are capped with H. Its top was annealed with the learned potential PET-MAD-S 1.6, and r²SCAN+rVV10 then chose among several forms. For this record DFT relaxed all but the 60 held atoms of the slab's 143 (Si₄₅N₆₀H₂₈F₁₀), in a periodic cell of 13.16 by 13.16 Å at 120° (1.50 nm²) that is 25 Å high. The cell's sides and the held atoms' places were set beforehand, with our DFT code, another plane-wave PAW code.", "dft": "Plane-wave PAW DFT in VASP 6.6.1, with a cutoff of 500 eV, the Γ point alone, Gaussian smearing of 0.01 eV and a dipole correction. Each gas is one molecule in a box, at the same cutoff. The PAW datasets are VASP's C_GW_new, F_GW_new, H_GW, N_GW_new and Si, whose projectors are applied in real space on slabs. Structures were converged on r²SCAN+rVV10's own forces, to 0.03 eV/Å unless a doubt says otherwise, by our optimiser, in which a learned potential only chooses the next point. Each energy is then a single point from a fresh start, with its total moment held at a whole number. Where a closed shell on a slab had orbitals that polarise easily, or a narrow gap, a start with opposed moments was tried too, and a triplet if that won, if the gap was narrow or, in r²SCAN+rVV10, if one atom had filled and empty levels close together. A molecule with a small gap was tried at other total moments. Other methods began from r²SCAN+rVV10's moments, and on a slab kept an open shell's total. The lowest state is given, and that search can miss a lower one. The values in HSE06-D3(BJ), rev-vdW-DF2 and RPBE are such single points on r²SCAN+rVV10's structures, and not those methods' own minima or saddles. RPBE has no dispersion term, so can put a state that dispersion binds, as it does a large adsorbed molecule, far too high. Short launches in RPBE start each run, seed its spins, and print the charges of r²SCAN+rVV10's orbitals, which they then hold still. Their energies and forces, of which VASP can warn, aren't used. HSE06's exact exchange is on VASP's coarser grid (PRECFOCK = Fast), which by an estimate puts about 1% of such cases off by 0.02 to 0.05 eV, or over 10% of a small value.", "search": "Paths were searched with the potential PET-MAD (PET-MAD-S 1.6, learned from r²SCAN without spin), with D3(BJ) added. From 2 choices of reacting atoms it relaxed 95 poses with the bonds half made, tried to climb from 2 of them to saddles, and drove the bonds from 10 other starts, and found 8 paths, repeats included. 3 of the lowest paths were then tried in DFT. The record gives one that runs downhill from the gas if there is one, and otherwise the lowest, preferring those without side reactions. Each saddle has a negative curvature in DFT, and was followed down on both sides. A lower path, or another reaction altogether, may exist. Any barrier between the gas and the path's start wasn't searched for in DFT. Beside those counts, a second search from 21 new starts, with another learned potential, offered DFT two further paths. The lowest product was also sought by a second search, from new starts.", "zero_point_terms": "They are harmonic, from the vibrations of 15 atoms at and around the reacting bonds, with all the others held. DFT's are from central differences of 0.03 Å, which soften the turning of an X–H, so that a free H₂'s or HF's reads up to about 200i cm⁻¹. "}, "known_errors": ["Where 17 saddles from the same search were set against experiments, mostly for small molecules on silicon and metals, r²SCAN+rVV10's energy from the gas was off by 0.38 eV on average (70% of their mean size), and too low in 16. Against seven measured activation energies of eliminations from silanes, halodisilanes and germanes in the gas, r²SCAN+rVV10 with zero-point terms was off by 0.18 eV on average (8%), and missed our mark on the changes between like reactions (0.28 eV off, or about 100% of their mean size). On those molecules ωB97M-V (7%) and CCSD(T) (5%) met our marks. The highest step of one atom's removal didn't predict the measured activation energies of eight whole etches of Si and SiO₂, and missed our mark. Three of those, all by halogens or their atoms, had a stage for which no path to a stable product was found, and the other five were off by 0.8 eV on average (about 80%). These checks, and any counts of repeated searches, are from calculations in our DFT code, another code. The quickest 26 of 28 steps that were searched afresh in both codes had the same sort of outcome, though in one a search found only a part of the path. Their r²SCAN+rVV10 barriers and other energies differed by a mean 0.018 eV (under 2%), and by at most 0.05 eV but for two reaction energies (0.13 and 0.28 eV), whose searches probably found different products. The other 2 weren't compared.", "In a random 44 steps with a whole barrier, a harder search from another seed moved that by a mean 0.04 eV (3%), and lowered no highest saddle by over 0.05 eV, but in two it found only a barrier 0.3 or 0.5 eV (5 or 48%) higher. Of eight with a partial or stray path, it lowered one by 1.05 eV (75% of those barriers' mean). Of 11 with no barrier, it gave a saddle in one. ", "Energies are electronic ones, extrapolated to no smearing, with no zero-point, thermal or entropy terms and no spin–orbit coupling. They hold for this slab and coverage, and the slab's size wasn't varied for this case.", "A surface that earlier steps prepared may not be in its lowest form. "], "reacting_bonds": {"mechanism_searched": "The reacting Si atom gains F, and the N atom from which it parts gains CF₃.", "site_and_mechanism": "directly", "bonds_to_form": ["Si85–F145", "N94–C144"], "bonds_to_break": ["F145–C144", "Si85–N94"]}, "outcome": "One saddle was found on the path.", "values": [{"quantity": "barrier", "definition": "The energy of the saddle less that of the adsorbed complex. The path itself starts 0.03 eV above the latter, and no barrier between those two was calculated.", "eV": {"r²SCAN+rVV10": 3.19, "HSE06-D3(BJ)": 3.74, "rev-vdW-DF2": 3.04, "RPBE": 3.63}, "agreement": "The slab's 3 methods with dispersion span 0.70 eV, or 22% of r²SCAN+rVV10's value.", "zero_point_term_to_add_eV": {"r²SCAN+rVV10": -0.03}}, {"quantity": "saddle's energy from the gas", "definition": "The energy of the saddle less that of the reactants apart. It's negative where the saddle lies below the gas's level.", "eV": {"r²SCAN+rVV10": 2.94, "HSE06-D3(BJ)": 3.6, "rev-vdW-DF2": 2.88, "RPBE": 3.81}, "agreement": "The slab's 3 methods with dispersion agree on the sign, and span 0.72 eV, or 24% of r²SCAN+rVV10's value. RPBE, without dispersion, has the same sign as r²SCAN+rVV10.", "zero_point_term_to_add_eV": {"r²SCAN+rVV10": -0.02}}, {"quantity": "reverse barrier", "definition": "The energy of the saddle less that of the path's end.", "eV": {"r²SCAN+rVV10": 2.89, "HSE06-D3(BJ)": 3.17, "rev-vdW-DF2": 2.61, "RPBE": 2.23}, "agreement": "The slab's 3 methods with dispersion span 0.56 eV, or 19% of r²SCAN+rVV10's value.", "zero_point_term_to_add_eV": {"r²SCAN+rVV10": -0.05}}, {"quantity": "largest rise", "definition": "Each method's own largest rise from one state to a later one, between the reactants and the products, among the states that it calculated. In r²SCAN+rVV10 it's from the adsorbed complex to the saddle.", "eV": {"r²SCAN+rVV10": 3.19, "HSE06-D3(BJ)": 3.74, "rev-vdW-DF2": 3.04, "RPBE": 3.81}, "agreement": "The slab's 3 methods with dispersion span 0.70 eV, or 22% of r²SCAN+rVV10's value.", "zero_point_term_to_add_eV": {"r²SCAN+rVV10": -0.03}}, {"quantity": "adsorption energy", "definition": "The energy of the adsorbed complex less that of the reactants apart. It's negative where the gas binds, before it reacts. Only places near the reacting sites were searched.", "eV": {"r²SCAN+rVV10": -0.25, "HSE06-D3(BJ)": -0.14, "rev-vdW-DF2": -0.16, "RPBE": 0.18}, "agreement": "The slab's 3 methods with dispersion agree on the sign, and span 0.11 eV, or 44% of r²SCAN+rVV10's value. RPBE, without dispersion, has the opposite sign to r²SCAN+rVV10.", "zero_point_term_to_add_eV": {"r²SCAN+rVV10": 0.02}}, {"quantity": "reaction energy", "definition": "The energy of the path's end less that of the reactants apart. It's negative where the step releases energy. The product is the minimum in which this path ends, and may not be the lowest.", "eV": {"r²SCAN+rVV10": 0.05, "HSE06-D3(BJ)": 0.43, "rev-vdW-DF2": 0.27, "RPBE": 1.58}, "agreement": "The slab's 3 methods with dispersion agree on the sign, and span 0.38 eV. RPBE, without dispersion, has the same sign as r²SCAN+rVV10.", "zero_point_term_to_add_eV": {"r²SCAN+rVV10": 0.04}}], "rate_constants": {"about": "log₁₀ of rates in s⁻¹ over one saddle at one site, by harmonic transition-state theory. Each takes its method's energies, and r²SCAN+rVV10's quantum vibrations of the atoms that the zero-point terms cover, with those under 50 cm⁻¹ raised to that. The spread is that of the methods with dispersion. It isn't the whole error, since tunnelling, other paths, anharmonic motion and the other atoms' entropy are left out. None is given where a barrier is too low for the theory, or from a molecule that the method binds by under 3kT. They haven't been checked against measurements, and aren't rates of growth or etching.", "tables": [{"of": "From the gas over the saddle. It's for a free site and an ideal gas at 1 Torr, and holds while adsorbed molecules mostly desorb again. None is given where they would mostly fill the site.", "rates": [{"celsius": 25, "log10_per_second": {"r²SCAN+rVV10": -49.0, "HSE06-D3(BJ)": -60.0, "rev-vdW-DF2": -47.9, "RPBE": -63.7}, "spread_in_decades": 12.1}, {"celsius": 250, "log10_per_second": {"r²SCAN+rVV10": -27.4, "HSE06-D3(BJ)": -33.7, "rev-vdW-DF2": -26.8, "RPBE": -35.8}, "spread_in_decades": 6.9}, {"celsius": 600, "log10_per_second": {"r²SCAN+rVV10": -15.7, "HSE06-D3(BJ)": -19.5, "rev-vdW-DF2": -15.3, "RPBE": -20.7}, "spread_in_decades": 4.2}]}, {"of": "From the adsorbed complex over the saddle. The molecule can desorb instead, so this doesn't rank gases by how readily they react.", "rates": [{"celsius": 25, "log10_per_second": {"r²SCAN+rVV10": -42.4, "HSE06-D3(BJ)": -51.6, "rev-vdW-DF2": -39.8, "RPBE": null}, "spread_in_decades": 11.8}, {"celsius": 250, "log10_per_second": {"r²SCAN+rVV10": -19.5, "HSE06-D3(BJ)": null, "rev-vdW-DF2": -18.0, "RPBE": null}}, {"celsius": 600, "log10_per_second": {"r²SCAN+rVV10": -7.2, "HSE06-D3(BJ)": null, "rev-vdW-DF2": null, "RPBE": null}}]}, {"of": "Backwards from the path's end over the saddle. ", "rates": [{"celsius": 25, "log10_per_second": {"r²SCAN+rVV10": -34.8, "HSE06-D3(BJ)": -39.4, "rev-vdW-DF2": -30.0, "RPBE": -23.7}, "spread_in_decades": 9.4}, {"celsius": 250, "log10_per_second": {"r²SCAN+rVV10": -13.9, "HSE06-D3(BJ)": -16.5, "rev-vdW-DF2": -11.1, "RPBE": -7.5}, "spread_in_decades": 5.4}, {"celsius": 600, "log10_per_second": {"r²SCAN+rVV10": -2.8, "HSE06-D3(BJ)": -4.3, "rev-vdW-DF2": -1.1, "RPBE": 1.1}, "spread_in_decades": 3.2}]}]}, "notes": ["A separate search over sites and conformers found no product of this equation alone that lies more than 0.05 eV below this path's."], "states": {"about": "All of these are r²SCAN+rVV10's, unless a key names another method. An atom's number is its place in the cell, and a bonded neighbour is any atom within about 1.3 times the sum of the covalent radii, which at a saddle can be a mere contact. Energies count from the surface before the step, with any arriving gas far away. An imaginary wavenumber is from DFT's curvature along a direction that the optimiser's model gave, so its size is roughly a lower limit. Stiff vibrations are the harmonic ones above 1300 cm⁻¹, of the atoms around the reacting bonds alone. A slab's gap and edges are those of the whole thin slab at its k-points, surface states and underside included, so they aren't the material's own. Where a molecule has no bound empty level, its LUMO is a state of its box. The dipole is the whole cell's, and is positive where its positive end is on top. Bader's charges are from VASP's smooth valence density, in basins that critic2 found, and in tests lay up to 0.23 e from those of our DFT code (about 6% of Si's, and 10% of H's). ", "in_order": [{"state": "the surface before the step", "is": "a minimum", "lengths_Å": {"Si85–N94": 1.74}, "stiff_vibrations_per_cm": [1582, 3388, 3413], "bonded_neighbours_Å": {"Si85": "F133 1.65, F142 1.66, N94 1.74, N79 1.82, N99 1.96", "N94": "Si91 1.71, Si88 1.72, Si85 1.74"}, "bader_charges_e": {"Si85": 3.18, "N94": -2.31}, "gap_eV": {"r²SCAN+rVV10": 4.61, "HSE06-D3(BJ)": 5.0}, "band_edges_from_the_vacuum_eV": {"r²SCAN+rVV10": {"highest_filled": -6.47, "lowest_empty": -1.86}, "HSE06-D3(BJ)": {"highest_filled": -7.13, "lowest_empty": -2.13}}, "dipole_e_Å": -1.12}, {"state": "the arriving gas", "is": "a molecule of CF₄", "lengths_Å": {"F145–C144": 1.32}, "bonded_neighbours_Å": {"C144": "F147 1.32, F148 1.32, F145 1.32, F146 1.32", "F145": "C144 1.32"}, "bader_charges_e": {"C144": 2.64, "F145": -0.66}, "homo_lumo_gap_eV": {"r²SCAN+rVV10": 10.78, "HSE06-D3(BJ)": 11.86}}, {"state": "the adsorbed complex", "is": "a minimum off the path, the lowest that was found with the gas whole, which may lie at another site", "energy_eV": -0.25, "lengths_Å": {"F145–C144": 1.32, "F148–H127": 2.32, "F145–F137": 2.79}, "stiff_vibrations_per_cm": [1577, 3384, 3410], "bonded_neighbours_Å": {"H127": "N103 1.01", "F137": "Si89 1.60", "C144": "F146 1.32, F145 1.32, F147 1.33, F148 1.33", "F145": "C144 1.32", "F148": "C144 1.33"}, "bader_charges_e": {"H127": 0.5, "F137": -0.85, "C144": 2.63, "F145": -0.66, "F148": -0.66, "sum over the atoms from the gas": -0.01}, "gap_eV": {"r²SCAN+rVV10": 4.6, "HSE06-D3(BJ)": 4.98}, "dipole_e_Å": -1.11}, {"state": "the path's start", "is": "a minimum", "energy_eV": -0.22, "lengths_Å": {"Si85–F145": 4.23, "N94–C144": 3.81, "F145–C144": 1.32, "Si85–N94": 1.74}}, {"state": "the saddle", "is": "a saddle", "energy_eV": 2.94, "lengths_Å": {"Si85–F145": 1.76, "N94–C144": 2.52, "F145–C144": 2.11, "Si85–N94": 1.97}, "angles_deg": {"C144–F145–Si85": 116, "N94–Si85–F145": 82, "F145–C144–N94": 63, "Si85–N94–C144": 93}, "imaginary_wavenumber_per_cm": 226, "stiff_vibrations_per_cm": [1315, 1415, 1607, 3338, 3481], "bonded_neighbours_Å": {"Si85": "F133 1.66, F142 1.68, F145 1.76, N79 1.89, N99 1.92, N94 1.97", "N94": "Si91 1.75, Si88 1.76, Si85 1.97", "C144": "F147 1.28, F146 1.28, F148 1.30", "F145": "Si85 1.76"}, "bader_charges_e": {"Si85": 3.22, "N94": -2.06, "C144": 2.37, "F145": -0.77, "sum over the atoms from the gas": -0.3}, "gap_eV": {"r²SCAN+rVV10": 0.73, "HSE06-D3(BJ)": 1.55}, "dipole_e_Å": -0.64}, {"state": "the path's end", "is": "a minimum", "energy_eV": 0.05, "lengths_Å": {"Si85–F145": 1.64, "N94–C144": 1.42, "F145–C144": 4.3, "Si85–N94": 3.63}, "stiff_vibrations_per_cm": [1559, 3331, 3455], "bonded_neighbours_Å": {"Si85": "F145 1.64, F133 1.65, F142 1.67, N79 1.88, N99 1.89, N103 2.03", "N94": "C144 1.42, Si91 1.76, Si88 1.79", "C144": "F147 1.34, F146 1.34, F148 1.36, N94 1.42", "F145": "Si85 1.64"}, "bader_charges_e": {"Si85": 3.24, "N94": -1.83, "C144": 2.25, "F145": -0.85, "sum over the atoms from the gas": -0.59}, "gap_eV": {"r²SCAN+rVV10": 4.54, "HSE06-D3(BJ)": 4.96}, "dipole_e_Å": -1.28, "other_bonds_since_the_reactants": "Si85–N103 formed"}]}, "structures": {"about": "Positions in Å of the reacting groups and the atoms that hold them, with the vacuum along +z. The minima and saddles are r²SCAN+rVV10's. The slab is periodic in its plane, so two bonded atoms may be printed a cell apart.", "the path's start": "N79 1.91 1.38 11.62; Si85 1.71 2.10 13.28; Si88 3.93 4.05 12.97; Si91 1.19 5.09 12.97; N94 2.24 3.75 13.17; N99 -0.21 2.36 12.95; N103 2.10 -1.08 12.96; F133 2.98 1.22 13.87; F142 1.06 1.89 14.79; C144 2.21 4.48 16.91; F145 0.97 4.05 16.96; F146 2.61 4.82 18.13; F147 3.00 3.54 16.44; F148 2.28 5.56 16.12", "the saddle": "N79 1.90 1.38 11.66; Si85 1.44 1.91 13.41; Si88 3.89 3.99 12.96; Si91 1.18 5.12 12.96; N94 2.18 3.73 13.31; N99 -0.31 2.55 13.00; N103 2.30 -1.20 12.91; F133 2.82 1.27 14.10; F142 0.58 0.51 13.74; C144 2.08 4.04 15.82; F145 0.98 2.43 15.02; F146 1.10 4.00 16.64; F147 3.06 3.26 16.07; F148 2.41 5.28 15.62", "the path's end": "N79 1.98 1.28 11.53; Si85 0.97 0.75 13.02; Si88 3.92 4.06 13.04; Si91 1.14 5.37 13.07; N94 2.23 4.10 13.62; N99 -0.08 2.31 12.94; N103 2.05 -0.97 12.92; F133 2.14 1.30 14.04; F142 -0.04 0.02 11.92; C144 2.16 3.88 15.03; F145 0.11 0.17 14.29; F146 1.02 3.29 15.42; F147 3.18 3.12 15.47; F148 2.24 5.04 15.74"}, "notes_on_the_results": {"doubts": ["The crystal's own narrow channels run straight through the slab, to its held back. Its lowest empty level lies at its back."]}, "run_times": ["search for the lowest product with the learned potential PET-MAD and D3(BJ), 4 runs (143 to 148 atoms): 277 to 806 s each on 16 vCPUs (AMD EPYC).", "r²SCAN+rVV10 relaxation in VASP, with the learned potential PET-MAD choosing the steps (141 atoms): 564 s on 16 vCPUs (AMD EPYC).", "r²SCAN+rVV10 single point in VASP, after a rough start in RPBE, 12 runs (141 to 148 atoms): 268 to 777 s each on 32 vCPUs (AMD EPYC).", "r²SCAN+rVV10 relaxation of a molecule in VASP, with the learned potential PET-MAD choosing the steps, 2 runs (2 to 5 atoms): 112 to 335 s each on 8 vCPUs (AMD EPYC).", "r²SCAN+rVV10 single point of a molecule in VASP, after a rough start in RPBE, 2 runs (2 to 5 atoms): 94 to 136 s each on 8 vCPUs (AMD EPYC).", "r²SCAN+rVV10 relaxation in VASP, with the learned potential PET-MAD choosing the steps, 8 runs (143 to 148 atoms): 288 to 822 s each on 32 vCPUs (AMD EPYC, Intel Xeon).", "relaxations with the learned potential PET-MAD and D3(BJ) (143 atoms): 330 s on 8 vCPUs (Intel Xeon).", "search for the step's paths with the learned potential PET-MAD and D3(BJ) (148 atoms): 5,253 s on 16 vCPUs (AMD EPYC).", "starts for a second search with the learned potential PET-MAD and D3(BJ) (148 atoms): 763 s on 8 vCPUs (AMD EPYC).", "searches for saddles and their ends with a learned potential, and not DFT (148 atoms): 70 s on one shared H100.", "single points on a second search's paths with the learned potential PET-MAD and D3(BJ) (148 atoms): 71 s on 4 vCPUs (Intel Xeon).", "r²SCAN+rVV10 search for saddles and their ends in VASP, with the learned potential PET-MAD choosing the steps (148 atoms): 15,163 s on 32 vCPUs (AMD EPYC).", "first guesses at the step's saddles with the learned potential PET-MAD and D3(BJ) (148 atoms): 819 s on 16 vCPUs (AMD EPYC).", "relaxations with a learned potential, and not DFT (148 atoms): 81 s on one shared H100.", "checks of the proposed structures with the learned potential PET-MAD and D3(BJ) (148 atoms): 24 s on 8 vCPUs (Intel Xeon).", "rev-vdW-DF2 single point of a molecule in VASP, after a rough start in RPBE (5 atoms): 41 s on 8 vCPUs (AMD EPYC).", "RPBE single point of a molecule in VASP, after a rough start in RPBE (5 atoms): 19 s on 8 vCPUs (AMD EPYC).", "HSE06-D3(BJ) single point of a molecule in VASP, after a rough start in RPBE (5 atoms): 29 s on 8 vCPUs (AMD EPYC).", "rev-vdW-DF2 single point in VASP, after a rough start in RPBE, 4 runs (143 to 148 atoms): 180 to 620 s each on 16 vCPUs (AMD EPYC).", "RPBE single point in VASP, after a rough start in RPBE, 4 runs (143 to 148 atoms): 184 to 427 s each on 16 vCPUs (AMD EPYC, Intel Xeon).", "HSE06-D3(BJ) single point in VASP, after a rough start in RPBE, 4 runs (143 to 148 atoms): 491 to 646 s each on 32 vCPUs (AMD EPYC, Intel Xeon).", "r²SCAN+rVV10 force constants by finite differences in VASP, 4 runs (143 to 148 atoms): 5,787 to 16,059 s each on 32 vCPUs (AMD EPYC, Intel Xeon).", "r²SCAN+rVV10 force constants by finite differences in VASP (5 atoms): 697 s on 8 vCPUs (AMD EPYC)."]}